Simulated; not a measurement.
{"formula": "FeInF3", "space_group": "I4/mcm", "property": "refractive index and optical absorption", "method": {"name": "r²SCAN+U by independent particles, moved to HSE06's gap, without excitons, local fields, phonons or spin–orbit coupling", "program": "dft", "known_error": "We have no test on magnets, and in our tests on 54 other crystals with direct gaps over 1.2 eV, it missed the refractive index measured below the gap by 3% on average."}, "notes": ["In a magnet one shift for all transitions is crude, and those within an ion's own shell, which colour many such crystals, are missing.", "Spin–orbit coupling, which is left out, may change the gap and this spectrum.", "The onsets share the error of HSE06's gap. In our tests on 44 magnetic insulators of 3d metals, HSE06 missed the measured gap, mostly an edge of absorption, by 0.7 eV on average, and was usually too wide.", "Coordinates of k are in the reciprocal axes of the conventional cell.", "The remaining notes are on the crystal's structure and ground state.", "In our tests on five chlorides and bromides, the gap in r²SCAN with a U was up to 1.5 eV too narrow. We have tested no fluoride, whose gap may be several eV too narrow.", "r²SCAN+U can choose the wrong magnetic order, or give one to a crystal that really has none.", "With a U, an order of the d orbitals can distort a crystal far more than it really does."], "structure": {"cell": {"a": 5.867, "c": 8.506}, "sites": [["Fe", "4d", 0, 0.5, 0], ["In", "4a", 0, 0, 0.25], ["F", "4b", 0, 0.5, 0.25], ["F", "8h", 0.2417, 0.7417, 0]], "relaxed_in": "r²SCAN+U (U = 2.5 eV on Fe)", "starting_structure": "a calculated one from the Open Quantum Materials Database"}, "values": {"refractive_index_at_long_wavelengths": 1.92, "electronic_permittivity": 3.67, "refractive_index_at_589_nm": 1.99, "refractive_index_at_589_nm_by_polarisation": {"across c": 2.0, "along c": 1.98}, "birefringence_at_long_wavelengths": 0.011, "birefringence_at_589_nm": 0.016, "abbe_number": 16, "onset_of_direct_absorption_at_1_per_μm_eV": 3.74, "onset_above_band_gap_eV": 0.92, "onset_of_direct_absorption_at_10_per_μm_eV": 4.08, "direct_absorption_at_589_nm_per_μm": 0, "efficiency_of_an_ideal_solar_cell_0.5_μm_thick_by_direct_absorption_percent": 0.4}, "ground_state": {"method": "r²SCAN+U", "program": "dft", "energy_above_hull_meV_per_atom": 70, "magnetic_order": "antiferromagnetic"}, "notes_on_the_results": {"notes": ["Every transition is moved up by 0.51 eV, which makes the least direct gap 2.85 eV, as in HSE06. The band gap in HSE06 is 2.82 eV, and without phonons nothing is absorbed between the two.", "The transition across r²SCAN+U's least direct gap, at the zone-boundary point k = (0.5, 0.5, 0), is forbidden or nearly so: its Kane energy 2|p|²/m is under 0.01 eV. The first transition at that point whose mean Kane energy is 1 eV or more lies 0.88 eV higher.", "Direct absorption that is under 1 per μm, but can still matter in a thick piece, begins at the least direct gap of 2.85 eV.", "Some polarisation reaches 1 per μm at 3.73 eV, and at 4.09 eV all of them do, a spread of 0.36 eV. By axis, it is first reached at 3.73 eV across c and 4.09 eV along c.", "Up to 10 eV, the mean ε₂, smoothed by 0.1 eV, has peaks of 4.5 at 5.1 eV, 5.4 at 7.3 eV and 3.0 at 8.3 eV.", "Sunlight (AM1.5G) offers 3.0 mA/cm² above the band gap of 2.82 eV, of which a film 500 nm thick on a mirror, with no reflection at its front, absorbs 0.2. With only the radiative loss of a perfect absorber with that gap, a film's efficiency would be 0.4%.", "The remaining notes are on the crystal's structure and ground state.", "The crystal's relaxation began in space group Fmmm with 10 atoms in the primitive cell, and ended within 0.03 Å of the higher symmetry of space group I4/mcm."]}, "run_times": {"this_property": ["HSE06 single point with band energies (10 atoms, 48 k-points, bands at 3 k-points, spin-polarised): 27 s on 16 vCPUs (AMD EPYC).", "r²SCAN+U single point with independent-particle optics, 2 runs (10 atoms, 315 k-points, spin-polarised): 31 s (1 k-point for the optics, 26 empty bands) and 3.2 min (42 empty bands, k·p interpolation between the k-points) on 16 vCPUs (AMD EPYC).", "Together these used 67 vCPU-minutes."]}}